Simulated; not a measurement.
{"formula": "V2O3", "space_group": "P2_1/c", "property": "magnetocrystalline anisotropy and orbital moments", "method": {"name": "r²SCAN with spin–orbit coupling, in the projected form, by second variation, without the spins' canting", "program": "dft", "known_error": "Our tests hardly cover such a crystal, and so don't give its error. r²SCAN has no unique form for spins that can tilt. On 60 random magnets with small cells, in the DFT code but with older PAW data and coarser k-meshes, the spin–orbit part in its multicollinear form, which we trust less, differed from the projected form's by a median of 21%, and had the other sign for 6."}, "notes": ["These values belong to the calculated collinear order, which may well not be the real one, and another order would have others.", "The anisotropy is for 0 K, and includes the dipolar energy. We haven't tested the orbital moments against measurements.", "The remaining notes are on the crystal's structure and ground state.", "In our tests on oxides, the gap in r²SCAN with a U missed measured ones by 0.5 eV on average, and was about as often too wide as too narrow.", "r²SCAN+U can choose the wrong magnetic order, or give one to a crystal that really has none."], "caution": "Some of these results are doubtful; see the notes after them.", "values": {"anisotropy_constant_MJ_per_m3": 0.29, "anisotropy_energy_meV_per_magnetic_atom": 0.05, "easy_axis": "[1 0 −0.02]", "hard_axis": "b", "direction_is_clear_of_the_known_error": null, "orbital_moments_μB": {"spins along [1 0 −0.02]": {"V1": -0.034, "V2": -0.033}, "spins along [0.48 0 1]": {"V1": -0.021, "V2": -0.013}}}, "structure": {"cell": {"a": 3.69, "b": 11.855, "c": 5.369, "beta": 108.01}, "sites": [["V", "4e", 0.1135, 0.1598, 0.1727], ["V", "4e", 0.3397, 0.0507, 0.7122], ["O", "4e", 0.1751, 0.5051, 0.818], ["O", "4e", 0.1814, 0.1932, 0.5425], ["O", "4e", 0.4283, 0.6093, 0.4139]], "relaxed_in": "r²SCAN+U (U = 1 eV on V)", "starting_structure": "a calculated one from the Materials Project"}, "ground_state": {"method": "r²SCAN+U", "program": "dft", "energy_above_hull_meV_per_atom": 99, "magnetic_order": "antiferromagnetic", "kind_of_order_is_decided_in_this_method": false}, "notes_on_the_results": {"notes": ["In the calculated order, spins are parallel out to 3.04 Å, and opposed in all of the V2–V2 pairs at 3.06 Å and in all at 3.11 Å. An element's sites are numbered as they come in the structure. The real crystal's pattern can be another.", "These values may be far off, even in sign, since it is an insulator whose V has 2 of one spin's d orbitals, and none of the other's, over 80% full.", "Spin–orbit coupling is added to the collinear state by second variation. In r²SCAN the spin moments within atomic spheres are V1 ±1.53, V2 ±1.43, O2 ±0.04 μB. This calculation leaves out the U, so its moments and gap differ from the ground state's. Without spin–orbit coupling, and on a rough k-mesh, the gap is about 0.5 eV.", "The easiest direction comes out as [1 0 −0.02]. Spins along [0.48 0 1] cost 0.050 meV per magnetic atom more, and along b, the hardest, 0.054. The barrier between the first two is K = 0.289 MJ/m³. In our tests on insulators semilocal functionals have missed by as much as this K, so which direction is easiest is in some doubt.", "In meV per magnetic atom, the energy along [0.48 0 1] less that along [1 0 −0.02] is made of +0.055 from spin–orbit coupling in second variation and −0.005 from the dipolar fields between the atoms (without a sample's shape). Half the change in each element's spin–orbit energy is V +0.055, O +0.000. That splits what two elements cause together equally between them, and would add up to the first part if second order were exact.", "Orbital moments are means over a site's atoms, projected on orthogonalised (Löwdin) atomic orbitals, in second variation, and positive where parallel to the atom's spin.", "The dipolar part is summed over the spin density of the run without spin–orbit coupling. It leaves out each atom's field on itself, taking an atom to be all the points that lie nearest to it. With touching spheres as the atoms, it would be −0.008 meV per magnetic atom, in place of −0.005.", "In its projected form, r²SCAN sees the spin density only along the direction that is being tested, so a tilt of the spins away from that direction has no exchange field. Symmetry lets the spins cant when they lie along some of these directions. The projected form leaves out the energy of that canting, which can exceed the whole anisotropy, and reverse its sign. Second variation in the multicollinear form, which includes canting but can also give an ion a false anisotropy, above all one of spin ½, would make the whole energy along [0.48 0 1] less that along [1 0 −0.02] −0.036 meV per magnetic atom, in place of +0.050, and [0.48 0 1] the easiest direction.", "The finest k-mesh has 576 points, with a smearing of 0.05 eV. The directions are compared by their free energies at that smearing. The PAW data and the cutoff, of 594 eV, are the defaults of the DFT code.", "The remaining notes are on the crystal's structure and ground state.", "The crystal lies 99 meV per atom above another structure of this formula, a measured one (COD 1532125) in space group C2/c."]}, "run_times": {"this_property": ["r²SCAN single point, 2 runs (20 atoms, spin-polarised): 87 s (48 k-points) and 92 s (72 k-points) on 4 vCPUs (Intel Xeon).", "NumPy and SciPy, dipolar sum over the spin density: 21 s on 4 vCPUs (Intel Xeon).", "r²SCAN single point with force-theorem magnetic anisotropy, continued from the converged state, 3 runs (20 atoms, 72 k-points, spin-polarised): from 4.8 min to 21 min (576-point k-mesh for the non-self-consistent bands) on 4 vCPUs (Intel Xeon), summing to 43 min.", "Together these used 3.1 vCPU-hours."]}}